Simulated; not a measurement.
{"property": "migration barrier of a dopant or an impurity", "host": "SiC", "host_structure": "4H", "guest": "Li", "defect": "interstitial Li", "charge": 1, "unpaired_electrons": 0, "choice_of_charge": "Only this charge was tried. It needn't be the stable one at a given Fermi level.", "definition": "The highest point of the lowest path that was found on which the guest can travel without end in at least one direction, counted from the defect's lowest form (a form is a relaxed local minimum), at a fixed charge and spin. As for diffusion in equilibrium, the path needn't pass through that form, though a guest that starts there has to get out of it first. The guest may take a host atom's site while that atom stays beside it (within 3.3 Å for the lowest form, unless the path has a lower one, and about 4.7 Å on the way, or 0.3 Å more in the larger cell). It leaves out the energy to form the defect, and any trapping at others.", "method": "Plane-wave PAW DFT in our DFT code, on the host's r²SCAN lattice, with the supercell fixed and all atoms free. Forms were relaxed from many starts and joined by climbing-image elastic bands, in r²SCAN at 420 eV, in 96 sites with one mean-value k-point. The search then went on from its low forms and hops in 400 sites with one mean-value k-point. In all it took 79 relaxations and 41 bands in r²SCAN. r²SCAN's barrier is from single points on the deciding structures, at 520 eV with 2×2×2 k-points. HSE06's adds to each of those the change from r²SCAN to HSE06 in the 96-site cell, where both relaxed the forms and the bands. HSE06 had no search of its own. The barrier has no spin polarisation. Single points at 420 eV, with the searches' k-points, then tested the lowest form and the highest saddle against r²SCAN's triplet and, if that lay under 2.5 eV above, against a start with opposite spins. Warnings about magnetism can come from those. A charged cell has a uniform background, and no correction, which would nearly cancel in a barrier. There is no zero-point, thermal, spin–orbit or added dispersion term.", "known_errors": "Against measured barriers of interstitials, r²SCAN missed 13 in covalent semiconductors, mostly silicon, by 0.11 eV on average (at worst 0.75 too low); 5 of H, Li and He in TiO₂, SnO₂ and In₂O₃ by 0.42 eV on average (at worst 1.15 too low); and 10 loosely measured ones, most in nitrides, by 0.43 eV on average (at worst 1.15 too low). HSE06 did about as well. None was of a halogen or in HfO₂, ZrO₂ or Al₂O₃, and a measured barrier can include trapping or be along a harder direction. The search can miss a lower form or path. A second one, with other random starts and twice the effort, moved 3 of 97 barriers by over 0.1 eV. VASP, on the same structures, came within 0.02 eV of 18 r²SCAN barriers of closed-shell defects in hosts with a gap, on average, and 0.11 at worst.", "migration_barrier_eV": {"r2SCAN": 2.01, "HSE06": 1.99}, "r2SCAN_barrier_is_for_travel": "within the (0 0 1) plane", "directions": {"about": "These are r²SCAN's as relaxed, and those by extent count from form A. Directions and planes are in the conventional cell, and stand for their equivalents, which together may span more dimensions than one path does. All but the lowest had a lighter search, and so are upper bounds.", "r2SCAN_barriers_by_extent_of_travel_eV": {"within the (0 0 1) plane": 2.01, "in all three dimensions": 2.06}}, "path": {"about": "Structures and energies here are r²SCAN's as relaxed, before the final single points, and energies count from form A. A letter stands for all of a form's copies by symmetry, and a hop may be taken either way. Up to five of the lowest forms are listed, with those on the path. Other atoms than those named may lie well off their sites.", "forms": {"A": {"r2SCAN_energy_eV": 0.0, "is": "Li between the sites. Nearest to the guest are 4 C at 1.89 Å and 6 Si at 2.26 to 2.27 Å."}, "B": {"r2SCAN_energy_eV": 0.22, "is": "Li between the sites. Nearest to the guest are 3 C at 1.94 Å and 6 Si at 2.20 to 2.34 Å."}, "C": {"r2SCAN_energy_eV": 1.41, "is": "Li between the sites. Nearest to the guest are 4 Si at 2.04 Å and 6 C at 2.16 Å."}, "D": {"r2SCAN_energy_eV": 2.06, "is": "Li between the sites. Nearest to the guest are 1 C at 1.70 Å, 1 Si at 1.84 Å and 3 C at 1.98 Å."}}, "hops": [{"hop": 1, "between": ["A", "C"], "largest_moves": "Li by 1.9 Å", "r2SCAN_energies_along_it_eV": [0.0, 0.93, 2.01, 1.66, 1.41], "is_the_highest": true}], "a_sequence_of_hops_that_repeats": [1, 1], "at_the_highest_saddle": "Nearest to the guest are 3 C at 1.86 Å and 3 Si at 1.98 to 1.99 Å."}, "r2SCAN_as_relaxed_by_sites_in_the_supercell_eV": {"96": 2.01, "400": 2.01, "96, for the larger cell's form and saddle": 2.02}, "structures": {"about": "The cells are the host's r²SCAN ones. The atoms are those within 4.5 Å of the guest, in Å from it, as r²SCAN relaxed them. The saddle needn't lie beside the lowest form.", "space_group": "P6_3mc (186)", "conventional_cell_ang": [[3.078, 0.0, 0.0], [-1.539, 2.665, 0.0], [0.0, 0.0, 10.077]], "supercell_ang": [[15.388, 0.0, 0.0], [-7.694, 13.326, 0.0], [0.0, 0.0, 20.153]], "lowest_form": ["Li 0.00 0.00 0.00", "C 0.00 0.00 -1.89", "C 1.54 0.89 0.63", "C -1.54 0.89 0.63", "C 0.00 -1.78 0.63", "Si 1.60 0.92 -1.31", "Si 0.00 -1.85 -1.31", "Si -1.60 0.92 -1.31", "Si 1.60 -0.92 1.31", "Si 0.00 1.85 1.31", "Si -1.60 -0.92 1.31", "C 3.10 0.00 -1.89", "C 1.55 -2.68 -1.89", "C -1.55 -2.68 -1.89", "C -3.10 0.00 -1.89", "C 1.54 2.68 -1.89", "C -1.54 2.68 -1.89", "C 3.09 -1.79 0.63", "C 0.00 3.57 0.63", "C -3.10 -1.79 0.63", "C 0.00 1.78 3.18", "C 1.54 -0.89 3.18", "C -1.55 -0.89 3.18", "Si 3.08 -1.78 -1.26", "Si 0.00 3.56 -1.26", "Si -3.08 -1.78 -1.26", "Si 3.09 1.78 1.27", "Si -3.09 1.78 1.27", "Si 0.00 -3.57 1.27", "Si 0.00 0.00 -3.79", "Si -1.55 0.89 3.79", "Si 1.54 0.89 3.79", "Si 0.00 -1.78 3.79"], "highest_saddle": ["Li 0.00 0.00 0.00", "C 1.56 -0.16 1.01", "C -1.56 -0.16 1.01", "C 0.00 -1.06 -1.53", "Si 0.00 0.80 1.82", "Si -1.71 -0.19 -0.99", "Si 1.71 -0.19 -0.99", "Si 0.00 2.49 -0.88", "C 0.00 2.49 1.02", "C 1.56 1.60 -1.52", "C -1.55 1.60 -1.52", "Si 1.55 -1.95 1.64", "Si -1.55 -1.95 1.64", "Si 0.00 -2.84 -0.89", "C 0.00 -2.82 1.00", "Si 3.09 0.72 1.64", "Si -3.10 0.72 1.64", "Si 0.00 -1.07 -3.43", "C -3.16 -1.10 -1.55", "C 3.16 -1.10 -1.55", "C 0.00 0.73 3.62", "Si 3.09 2.50 -0.88", "Si -3.09 2.50 -0.88", "Si 1.55 3.39 1.64", "Si -1.55 3.39 1.64", "Si 1.54 1.60 -3.42", "Si -1.54 1.60 -3.42", "C 3.08 2.50 1.01", "C -3.08 2.50 1.01", "C 3.08 -2.84 1.00", "C -3.08 -2.84 1.00", "C -1.54 -3.73 -1.51", "C 1.54 -3.73 -1.51", "Si -3.09 -2.87 -0.89", "Si 3.09 -2.87 -0.89", "C 1.54 -1.94 3.53", "C -1.54 -1.94 3.53", "C 1.55 -0.18 -4.04", "C -1.55 -0.18 -4.04", "Si 1.56 -0.18 4.18", "Si -1.56 -0.18 4.18"]}, "warnings_in_any_run_including_those_set_aside": {"cutoff_below_recommended": "The cutoff of 420 eV is below the recommended 500 eV.", "neb_end_point": "The last end point is at least 1.406 eV higher than another geometry on the same side of the energy maximum, so the barrier from this end point is underestimated.", "lost_moment": "An atom or the cell lost its initial magnetic moment."}, "run_times": ["a first look at one charge, with several r²SCAN relaxations side by side, in our DFT code (97 atoms): 71 s on 16 vCPUs (AMD EPYC).", "a stretch of the search, which is many r²SCAN relaxations and elastic bands, in our DFT code, 3 runs (97 to 401 atoms): 56 to 3,005 s each on 16 vCPUs (AMD EPYC).", "r²SCAN single point, in our DFT code, 2 runs (97 atoms): 12 to 16 s each on 16 vCPUs (AMD EPYC).", "r²SCAN single point, at the higher cutoff and on the finer mesh, in our DFT code, 2 runs (401 atoms): 288 to 357 s each on 16 vCPUs (AMD EPYC).", "relaxations in r²SCAN and then in HSE06, in our DFT code (97 atoms): 53 s on 16 vCPUs (AMD EPYC).", "elastic bands in r²SCAN and then in HSE06, with their ends' relaxations, in our DFT code (97 atoms): 157 s on 16 vCPUs (AMD EPYC).", "HSE06 single point, in our DFT code (97 atoms): 40 s on 16 vCPUs (AMD EPYC).", "r²SCAN single points that test a closed shell against spin-polarised states, in our DFT code, 3 runs (97 to 401 atoms): 39 to 359 s each on 16 vCPUs (AMD EPYC)."]}